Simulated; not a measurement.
{"formula": "Ti5Se4", "space_group": "I4/m", "property": "phonon-limited electrical resistivity", "method": {"name": "An attempt at harmonic phonons and their coupling to the electrons by linear response in r²SCAN, without spin–orbit coupling, and then at the Boltzmann equation, whose result our own script scales to the converged plasma energy", "program": "dft", "known_error": "In our tests it gave 0.35 to 1.6 times the measured resistivities of 37 compounds, and typically 0.85 times."}, "notes": ["Spin fluctuations are left out, and if they are strong here they would add to the resistivity."], "caution": "Some of these results are doubtful; see the notes after them.", "structure": {"cell": {"a": 9.73, "c": 3.509}, "sites": [["Ti", "2a", 0, 0, 0], ["Ti", "8h", 0.3064, 0.3761, 0], ["Se", "8h", 0.0607, 0.2702, 0]], "relaxed_in": "r²SCAN", "starting_structure": "a calculated one from the Materials Project"}, "values": {"resistivity_300K_microohm_cm": null}, "ground_state": {"method": "r²SCAN", "program": "dft", "energy_above_hull_meV_per_atom": 0, "magnetic_order": "antiferromagnetic", "kind_of_order_is_decided_in_this_method": false}, "notes_on_the_results": {"notes": ["No value is given. The ground state has moments, which a run in PBEsol didn't keep, and this calculation is of the crystal without them.", "The run's numbers follow all the same. They may be far off.", "The DFT code relaxed the crystal again in r²SCAN, where its volume is 1.4% smaller. Linear response gave its harmonic phonons and their coupling to the electrons, on a mesh that stands for a supercell 17 Å wide. The electrons' smearing of 0.4 eV, with which the phonons were calculated, can hide a weak charge-density wave. For the sums over the Fermi surface, the phonons and their coupling were interpolated onto a much denser mesh.", "By the Boltzmann equation, phonons give a perfect crystal 103 μΩ cm at 300 K, as the inverse of its mean conductivity. It is 100 in the plane of a and b, and 108 along c.", "Carriers, in r²SCAN: a plasma energy of 2.41 eV, 0.83 states per eV per atom at the Fermi level, and a root mean square speed of 0.22 × 10⁶ m/s. The plasma energy is a root mean square over directions. It is 2.45 in the plane of a and b, and 2.32 along c. The density of states is averaged over much less than 0.1 eV, and a mean over that range differs from it.", "Scattering: λ = 0.55, and λ_tr = 0.56 with each collision counted by how much it turns the current. Half of λ_tr comes from phonons under 21.3 meV. The lifetime, by Drude's formula, is 8.22 fs.", "In μΩ cm, the resistivity is 1207 λ_tr over the square of the plasma energy in eV, times 0.93 for how fully 300 K excites the phonons, and times 0.95 for the rest: the current favours the states that scatter least, and the bands change within kT of the Fermi level. With only the temperature and the phonons' excitation changed, as in Ziman's formula, it rises by 0.378% per K at 300 K, and falls to 13 μΩ cm at 77 K, where that formula errs high. Half of the resistivity at 77 K comes from phonons under 16.0 meV.", "The mean free path, weighted by the current, is 2.34 nm. That is so short that a real crystal's resistivity would begin to saturate, below this value. A square wire 8 nm wide along b, the best of three directions at right angles, would have 125 μΩ cm, if its walls scatter every electron diffusely. Wires in other directions may differ: in our two tests on cubic metals, they gave up to 7% more in NiAl, and about twice as much in ReO₃.", "By Drude's formula, the resistivity is scaled from the plasma energy on the Fermi surface's mesh to the converged one. The mean free path isn't scaled, and its change with the mesh isn't given. With an eighth of the points on the mesh for the Fermi surface, the resistivity comes out 5% lower, and changes by up to 5% along single directions, and the wire's differs by 1%. The full mesh's density of states is within 3% of the converged one. The phonons' own mesh wasn't refined.", "The remaining notes are on the crystal's structure and ground state.", "The magnetic order is undecided, since the lowest states are too close to rank with confidence. Only some starts reach its moments, and DFT often gives such a metal moments that the real one lacks, so this one's may not be real.", "In its magnetic order, a distortion strains the crystal by up to 1.4% and shifts atoms by up to 0.05 Å, which is averaged out in the structure that is given."]}, "run_times": {"this_property": ["r²SCAN single point, 2 runs (9 atoms): 6 s (81 k-points) and 15 s (648 k-points) on 4 vCPUs (AMD EPYC).", "r²SCAN relaxation (9 atoms, 324 k-points, 6 steps): 13 s on 16 vCPUs (AMD EPYC).", "r²SCAN DFPT electron–phonon coupling with its ground state, Boltzmann resistivity and Eliashberg equations (9 atoms, 192 k-points, 24-point q-mesh, 3,000-point fine k- and q-mesh): 7.8 h on 60 vCPUs (Intel Xeon).", "Together these used 467 vCPU-hours."]}}